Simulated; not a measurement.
{"material": "amorphous Y₀.₉Al₀.₁O₁.₅ on InGaAs₂", "family": "amorphous insulators on silicon, germanium and other cubic channels", "design": {"channel": "InGaAs2", "host": "Y", "guest": "Al", "share": 0.1, "nitrogen": 0}, "what": "one periodic stack of amorphous Y₀.₉Al₀.₁O₁.₅ and InGaAs₂(001), with two interfaces", "formula": "Al6Ga24In24Y50As40O96", "method": "A stack is periodic, with two abrupt interfaces on InGaAs₂(001), and has no native oxide, interlayer, hydrogen or fixed charge. Both of the channel's faces end in Ga and In. The insulator has just enough extra anions to take the electrons of the faces' cut bonds. The channel is an unstrained, ordered cell of eight atoms, and not a random alloy. The insulator was melted and quenched between the faces by the learned potential PET-MAD, with every mass set to 25 u, under restraints that keep the channel whole, its back bonds free of anions, the anions apart and the film unpolarised. Then r²SCAN relaxed it for up to about eight steps at one k-point, with the channel's inner planes held, and lined up the two sides by the potentials at their atoms. The insulator's edges are medians over 6 cells of the glass alone, which PET-MAD quenched and r²SCAN relaxed. They are from PBE0 with 1/ε∞ of exact exchange, in one snapshot of PET-MAD's zero-point and 300 K vibrations. The channel's edges are HSE06's at r²SCAN's lattice, with the valence edge raised as spin–orbit coupling raises r²SCAN's. The code is our DFT code, but for the channel's lattice and spin–orbit shift and the glass's ε∞, which are VASP's.", "check_against_measurements": {"summary": "This method failed its check, against internal photoemission from one group on 12 channels and photoemission from seven groups on silicon. Between channels, a change in the insulator's conduction edge over the channel's valence edge was 0.68 eV off (root mean square), where 0.5 was allowed and predicting no change gives 0.70. A change of insulator was 0.69 eV off for electrons, against 0.64, and 0.87 for holes, against 0.92. Without silica, both were about twice as far off as predicting no change. Against internal photoemission, the conduction edges of insulators other than silica lay 0.5 eV too low on silicon, on average, and 0.5 eV too high on germanium. Barriers for holes were 0.7 eV too high on average, and Al₂O₃'s and HfO₂'s on silicon 0.9 to 2.3 eV too high. Nine of the alloy channels weren't compared, SiGe among them. The channel's gap, which the barrier for electrons subtracts, is unchecked, as are the density, the permittivity and the bonds.", "properties": {}}, "caveats": ["The potential feels no long-range field, and it sets where the ions near the interface end up, and so the interface's dipole. Melting eight pairs again in r²SCAN moved their mean barriers by up to 0.7 eV, and the standard errors leave that out.", "A stack has a gap if r²SCAN gives it over 0.3 eV at its one k-point. The others are averaged in, and the mean is unsound if they are the majority.", "By our own rule, a cell is partly crystallised if its cations' strongest Bragg peak is over half a perfect crystal's. Glassy ones have 0.15 to 0.4 of it, and some lie between.", "The hybrid's gaps of these glasses can miss those of real films by about 2 eV either way. Silica's is 9.9 eV against a measured 8.9 (Afanas'ev and Stesmans, 2000)."], "this_stack": {"electron_barrier_ev": 3.07, "hole_barrier_ev": 2.253, "r2scan_gap_at_one_k_point_ev": 1.469}, "mean_of_all_stacks": {"electron_barrier_ev": 2.742, "hole_barrier_ev": 2.581, "percent_with_a_gap": 100.0}, "partly_crystallised": false, "strongest_bragg_peak_of_the_cations": 0.489, "mean_atom_of_the_channel_faces": {"bonds_to_insulator_anions": 2.312, "bonds_to_insulator_cations": 0.062, "bonds_along_the_face": 0.0, "share_with_under_four_bonds": 0.0}, "largest_force_left_ev_angstrom": 0.284, "quench_ps": 13.8, "structure_from_learned_potential": {"lattice_angstrom": [[11.782, 0.0, 0.0], [0.0, 11.782, 0.0], [0.0, 0.0, 32.577]], "sites_fractional": [["Ga", 0.9706, 0.9706, 0.4477], ["In", 0.2966, 0.2915, 0.4743], ["Ga", 0.0182, 0.4969, 0.4526], ["In", 0.2315, 0.7085, 0.4658], ["Ga", 0.509, 0.0135, 0.4476], ["In", 0.7236, 0.2148, 0.4544], ["Ga", 0.5013, 0.5245, 0.4495], ["In", 0.7492, 0.7339, 0.4499], ["As", 0.1341, 0.365, 0.412], ["As", 0.3818, 0.1441, 0.4117], ["As", 0.119, 0.862, 0.411], ["As", 0.3746, 0.6349, 0.4071], ["As", 0.6133, 0.373, 0.4116], ["As", 0.8844, 0.1276, 0.4066], ["As", 0.6138, 0.869, 0.4074], ["As", 0.8912, 0.6154, 0.4064], ["Ga", 0.0079, 0.255, 0.3623], ["In", 0.2503, 0.0033, 0.3654], ["Ga", 0.0013, 0.7488, 0.3619], ["In", 0.2472, 0.4968, 0.3621], ["Ga", 0.4979, 0.2497, 0.3624], ["In", 0.7481, 0.9969, 0.3614], ["Ga", 0.4977, 0.7527, 0.3611], ["In", 0.7496, 0.4957, 0.3627], ["As", 0.1151, 0.125, 0.3164], ["As", 0.385, 0.375, 0.3164], ["As", 0.1151, 0.625, 0.3164], ["As", 0.385, 0.875, 0.3164], ["As", 0.6151, 0.125, 0.3164], ["As", 0.885, 0.375, 0.3164], ["As", 0.6151, 0.625, 0.3164], ["As", 0.885, 0.875, 0.3164], ["Ga", 0.0, 0.0, 0.2712], ["In", 0.25, 0.25, 0.2712], ["Ga", 0.0, 0.5, 0.2712], ["In", 0.25, 0.75, 0.2712], ["Ga", 0.5, 0.0, 0.2712], ["In", 0.75, 0.25, 0.2712], ["Ga", 0.5, 0.5, 0.2712], ["In", 0.75, 0.75, 0.2712], ["As", 0.1151, 0.375, 0.226], ["As", 0.385, 0.125, 0.226], ["As", 0.1151, 0.875, 0.226], ["As", 0.385, 0.625, 0.226], ["As", 0.6151, 0.375, 0.226], ["As", 0.885, 0.125, 0.226], ["As", 0.6151, 0.875, 0.226], ["As", 0.885, 0.625, 0.226], ["Ga", 0.0, 0.25, 0.1808], ["In", 0.25, 0.0, 0.1808], ["Ga", 0.0, 0.75, 0.1808], ["In", 0.25, 0.5, 0.1808], ["Ga", 0.5, 0.25, 0.1808], ["In", 0.75, 0.0, 0.1808], ["Ga", 0.5, 0.75, 0.1808], ["In", 0.75, 0.5, 0.1808], ["As", 0.1151, 0.125, 0.1356], ["As", 0.385, 0.375, 0.1356], ["As", 0.1151, 0.625, 0.1356], ["As", 0.385, 0.875, 0.1356], ["As", 0.6151, 0.125, 0.1356], ["As", 0.885, 0.375, 0.1356], ["As", 0.6151, 0.625, 0.1356], ["As", 0.885, 0.875, 0.1356], ["Ga", 0.998, 0.0051, 0.0896], ["In", 0.2448, 0.2571, 0.0909], ["Ga", 0.9972, 0.5036, 0.0889], ["In", 0.2544, 0.7463, 0.089], ["Ga", 0.499, 0.0025, 0.0929], ["In", 0.7435, 0.2574, 0.0871], ["Ga", 0.5038, 0.4985, 0.0892], ["In", 0.7543, 0.7445, 0.0911], ["As", 0.1203, 0.3837, 0.0411], ["As", 0.3872, 0.1318, 0.0486], ["As", 0.117, 0.878, 0.0448], ["As", 0.3953, 0.6242, 0.0419], ["As", 0.6131, 0.3853, 0.0373], ["As", 0.8871, 0.1371, 0.041], ["As", 0.6187, 0.8812, 0.0511], ["As", 0.8728, 0.6143, 0.0426], ["Ga", 0.0136, 0.2553, 0.9938], ["In", 0.234, 0.033, 0.0049], ["Ga", 0.9878, 0.7518, 0.0044], ["In", 0.2874, 0.4751, 0.9961], ["Ga", 0.4803, 0.2587, 0.9977], ["In", 0.7644, 0.9848, 0.004], ["Ga", 0.5222, 0.7581, 0.0017], ["In", 0.7183, 0.5283, 0.9825], ["O", 0.05, 0.9008, 0.8098], ["O", 0.0814, 0.3197, 0.8156], ["Y", 0.4722, 0.1432, 0.8259], ["O", 0.5651, 0.8221, 0.659], ["Al", 0.6854, 0.5945, 0.5238], ["Y", 0.7687, 0.7849, 0.9352], ["Al", 0.331, 0.5091, 0.5367], ["Y", 0.289, 0.2201, 0.7244], ["O", 0.4142, 0.4432, 0.4878], ["O", 0.5363, 0.1936, 0.9511], ["O", 0.476, 0.0449, 0.6123], ["O", 0.6926, 0.5029, 0.822], ["O", 0.3552, 0.2514, 0.7868], ["O", 0.4894, 0.999, 0.8735], ["O", 0.0446, 0.8791, 0.6323], ["Al", 0.0441, 0.2666, 0.6508], ["O", 0.3628, 0.2302, 0.8751], ["Y", 0.7674, 0.0034, 0.7692], ["O", 0.8525, 0.8802, 0.4697], ["O", 0.3145, 0.0468, 0.9489], ["O", 0.8569, 0.8824, 0.7279], ["Y", 0.2421, 0.2066, 0.9241], ["O", 0.8837, 0.1668, 0.8117], ["O", 0.6333, 0.9088, 0.7382], ["Y", 0.7568, 0.2563, 0.6889], ["O", 0.8974, 0.4513, 0.5843], ["O", 0.4064, 0.9935, 0.7871], ["O", 0.3585, 0.885, 0.5623], ["Y", 0.9604, 0.9831, 0.6855], ["O", 0.6491, 0.106, 0.6692], ["O", 0.6038, 0.6694, 0.5609], ["O", 0.607, 0.215, 0.5718], ["O", 0.904, 0.8769, 0.5583], ["O", 0.8999, 0.8683, 0.9779], ["Y", 0.4204, 0.7094, 0.6774], ["O", 0.9628, 0.6957, 0.8321], ["Y", 0.0357, 0.5263, 0.9292], ["Y", 0.5104, 0.4294, 0.7087], ["Y", 0.1394, 0.749, 0.6765], ["O", 0.3019, 0.771, 0.7252], ["O", 0.1018, 0.1322, 0.9733], ["O", 0.1555, 0.3534, 0.8959], ["O", 0.3293, 0.0327, 0.6996], ["O", 0.8777, 0.4122, 0.7083], ["Y", 0.3036, 0.4518, 0.6321], ["Y", 0.1317, 0.7776, 0.8548], ["Y", 0.4906, 0.7904, 0.5309], ["O", 0.147, 0.872, 0.913], ["O", 0.4943, 0.7199, 0.8129], ["Y", 0.9642, 0.7765, 0.7654], ["O", 0.2314, 0.504, 0.786], ["Y", 0.533, 0.345, 0.5329], ["O", 0.9965, 0.6435, 0.6569], ["Y", 0.8901, 0.4966, 0.6485], ["O", 0.8082, 0.6667, 0.508], ["Y", 0.7143, 0.3003, 0.8043], ["O", 0.1451, 0.5871, 0.8701], ["Y", 0.3095, 0.9823, 0.6278], ["O", 0.2609, 0.8033, 0.808], ["O", 0.0822, 0.6843, 0.9674], ["O", 0.8505, 0.6015, 0.9405], ["Y", 0.2581, 0.7652, 0.9502], ["Y", 0.3514, 0.6535, 0.7756], ["Y", 0.4143, 0.8588, 0.8403], ["O", 0.7718, 0.6297, 0.745], ["Y", 0.2382, 0.9911, 0.5123], ["O", 0.6354, 0.3703, 0.6512], ["O", 0.0982, 0.3073, 0.7026], ["O", 0.4385, 0.4556, 0.572], ["O", 0.6423, 0.6909, 0.9748], ["Y", 0.9071, 0.7562, 0.6123], ["O", 0.4242, 0.9497, 0.49], ["Y", 0.9813, 0.2655, 0.7558], ["Y", 0.1613, 0.4871, 0.7206], ["Y", 0.2211, 0.7395, 0.572], ["O", 0.8083, 0.8824, 0.6493], ["O", 0.0082, 0.022, 0.5004], ["O", 0.0467, 0.6125, 0.7531], ["O", 0.3434, 0.6595, 0.5192], ["O", 0.6785, 0.4562, 0.5447], ["Y", 0.9948, 0.2909, 0.8783], ["O", 0.26, 0.5694, 0.9429], ["O", 0.74, 0.7113, 0.8703], ["O", 0.9339, 0.4652, 0.874], ["O", 0.3221, 0.3972, 0.7038], ["O", 0.0707, 0.1148, 0.8859], ["O", 0.0561, 0.1174, 0.6462], ["O", 0.5978, 0.2731, 0.8532], ["Y", 0.6113, 0.5361, 0.6098], ["Y", 0.216, 0.24, 0.5692], ["Y", 0.8247, 0.274, 0.5746], ["O", 0.9778, 0.4061, 0.4958], ["Y", 0.0054, 0.2181, 0.4938], ["O", 0.0899, 0.6109, 0.483], ["O", 0.82, 0.0804, 0.5855], ["O", 0.4269, 0.8375, 0.9677], ["Y", 0.2411, 0.935, 0.754], ["O", 0.6447, 0.4541, 0.9286], ["O", 0.2833, 0.7995, 0.6355], ["Y", 0.0568, 0.486, 0.5548], ["O", 0.3798, 0.4742, 0.8708], ["O", 0.8164, 0.1962, 0.5086], ["Y", 0.4994, 0.0106, 0.9383], ["O", 0.8837, 0.4133, 0.7867], ["O", 0.7946, 0.8401, 0.805], ["O", 0.1231, 0.3621, 0.6176], ["O", 0.0823, 0.8767, 0.721], ["O", 0.6188, 0.087, 0.4814], ["Al", 0.2897, 0.5782, 0.8895], ["O", 0.3945, 0.21, 0.5247], ["O", 0.6265, 0.1356, 0.7781], ["O", 0.4758, 0.2297, 0.7044], ["O", 0.6782, 0.9452, 0.9506], ["O", 0.0145, 0.22, 0.5597], ["O", 0.6023, 0.6202, 0.4774], ["Y", 0.6649, 0.6742, 0.8008], ["O", 0.2372, 0.5575, 0.5791], ["Y", 0.0148, 0.9777, 0.9294], ["O", 0.4886, 0.6061, 0.7335], ["O", 0.3174, 0.7288, 0.8869], ["O", 0.6268, 0.9285, 0.5524], ["O", 0.1626, 0.8229, 0.5121], ["Y", 0.5015, 0.0681, 0.5449], ["O", 0.2257, 0.3963, 0.5262], ["Y", 0.9746, 0.7646, 0.5113], ["O", 0.9725, 0.3418, 0.9495], ["O", 0.8702, 0.1336, 0.7245], ["O", 0.469, 0.542, 0.6517], ["Y", 0.7865, 0.9991, 0.5252], ["Y", 0.0476, 0.0768, 0.8192], ["Al", 0.7999, 0.4804, 0.7477], ["O", 0.1848, 0.1692, 0.4976], ["O", 0.2003, 0.049, 0.5753], ["O", 0.0348, 0.6765, 0.5664], ["Y", 0.7178, 0.7785, 0.6969], ["O", 0.8925, 0.2858, 0.6422], ["O", 0.9006, 0.8759, 0.8907], ["Y", 0.7606, 0.5263, 0.8834], ["Y", 0.5165, 0.048, 0.7264], ["Al", 0.8566, 0.7916, 0.8498], ["O", 0.7562, 0.6263, 0.6407], ["Y", 0.6583, 0.9666, 0.6234], ["Y", 0.0326, 0.5204, 0.8146], ["O", 0.3395, 0.2621, 0.6199], ["O", 0.6792, 0.3821, 0.7429], ["Y", 0.5153, 0.2194, 0.6363], ["O", 0.1376, 0.1152, 0.763], ["Y", 0.5042, 0.3462, 0.9037], ["Y", 0.2679, 0.3576, 0.8318], ["O", 0.3608, 0.3325, 0.9671], ["O", 0.2358, 0.5891, 0.6743], ["Y", 0.0064, 0.0314, 0.5861]]}, "structure_after_r2scan": {"lattice_angstrom": [[11.782, 0.0, 0.0], [0.0, 11.782, 0.0], [0.0, 0.0, 32.577]], "sites_fractional": [["Ga", 0.9643, 0.9685, 0.4479], ["In", 0.2888, 0.2812, 0.4742], ["Ga", 0.0157, 0.4914, 0.4532], ["In", 0.2284, 0.7073, 0.4644], ["Ga", 0.5068, 0.0091, 0.447], ["In", 0.7205, 0.2136, 0.4543], ["Ga", 0.4944, 0.5198, 0.45], ["In", 0.7436, 0.7271, 0.4496], ["As", 0.1309, 0.3596, 0.4117], ["As", 0.381, 0.1418, 0.4112], ["As", 0.1166, 0.8628, 0.4111], ["As", 0.3731, 0.6342, 0.4067], ["As", 0.6102, 0.3716, 0.4116], ["As", 0.8809, 0.1268, 0.406], ["As", 0.6111, 0.8648, 0.4072], ["As", 0.8895, 0.6125, 0.4063], ["Ga", 0.0056, 0.2532, 0.3624], ["In", 0.2487, 0.0021, 0.3659], ["Ga", 0.9995, 0.7475, 0.3625], ["In", 0.2454, 0.4949, 0.3628], ["Ga", 0.4973, 0.2491, 0.3625], ["In", 0.7459, 0.9944, 0.3619], ["Ga", 0.4959, 0.7499, 0.3608], ["In", 0.7475, 0.4942, 0.363], ["As", 0.1151, 0.125, 0.3164], ["As", 0.385, 0.375, 0.3164], ["As", 0.1151, 0.625, 0.3164], ["As", 0.385, 0.875, 0.3164], ["As", 0.6151, 0.125, 0.3164], ["As", 0.885, 0.375, 0.3164], ["As", 0.6151, 0.625, 0.3164], ["As", 0.885, 0.875, 0.3164], ["Ga", 0.0, 0.0, 0.2712], ["In", 0.25, 0.25, 0.2712], ["Ga", 0.0, 0.5, 0.2712], ["In", 0.25, 0.75, 0.2712], ["Ga", 0.5, 0.0, 0.2712], ["In", 0.75, 0.25, 0.2712], ["Ga", 0.5, 0.5, 0.2712], ["In", 0.75, 0.75, 0.2712], ["As", 0.1151, 0.375, 0.226], ["As", 0.385, 0.125, 0.226], ["As", 0.1151, 0.875, 0.226], ["As", 0.385, 0.625, 0.226], ["As", 0.6151, 0.375, 0.226], ["As", 0.885, 0.125, 0.226], ["As", 0.6151, 0.875, 0.226], ["As", 0.885, 0.625, 0.226], ["Ga", 0.0, 0.25, 0.1808], ["In", 0.25, 0.0, 0.1808], ["Ga", 0.0, 0.75, 0.1808], ["In", 0.25, 0.5, 0.1808], ["Ga", 0.5, 0.25, 0.1808], ["In", 0.75, 0.0, 0.1808], ["Ga", 0.5, 0.75, 0.1808], ["In", 0.75, 0.5, 0.1808], ["As", 0.1151, 0.125, 0.1356], ["As", 0.385, 0.375, 0.1356], ["As", 0.1151, 0.625, 0.1356], ["As", 0.385, 0.875, 0.1356], ["As", 0.6151, 0.125, 0.1356], ["As", 0.885, 0.375, 0.1356], ["As", 0.6151, 0.625, 0.1356], ["As", 0.885, 0.875, 0.1356], ["Ga", 0.9968, 0.0047, 0.0893], ["In", 0.2473, 0.2548, 0.0907], ["Ga", 0.9955, 0.5048, 0.0887], ["In", 0.2528, 0.7474, 0.0891], ["Ga", 0.4998, 0.0008, 0.0924], ["In", 0.747, 0.2545, 0.0863], ["Ga", 0.5046, 0.4973, 0.0884], ["In", 0.7554, 0.7422, 0.0901], ["As", 0.1191, 0.3828, 0.0431], ["As", 0.3873, 0.1279, 0.0477], ["As", 0.1126, 0.8756, 0.0446], ["As", 0.3929, 0.6235, 0.0428], ["As", 0.6162, 0.3824, 0.0358], ["As", 0.8869, 0.1316, 0.0394], ["As", 0.6152, 0.8761, 0.05], ["As", 0.8695, 0.6081, 0.0408], ["Ga", 0.0189, 0.2538, 0.9948], ["In", 0.2302, 0.0284, 0.0048], ["Ga", 0.9822, 0.7505, 0.0041], ["In", 0.2807, 0.4769, 0.9975], ["Ga", 0.4816, 0.2567, 0.9973], ["In", 0.7609, 0.9773, 0.0025], ["Ga", 0.5178, 0.7509, 0.0003], ["In", 0.7112, 0.5171, 0.9755], ["O", 0.0409, 0.8808, 0.8065], ["O", 0.0693, 0.2893, 0.8188], ["Y", 0.461, 0.1218, 0.8231], ["O", 0.553, 0.8216, 0.6601], ["Al", 0.6771, 0.5873, 0.5239], ["Y", 0.7589, 0.7746, 0.9331], ["Al", 0.3218, 0.4994, 0.5361], ["Y", 0.2828, 0.1975, 0.7237], ["O", 0.4075, 0.4352, 0.4873], ["O", 0.5163, 0.1883, 0.9481], ["O", 0.4716, 0.0332, 0.6098], ["O", 0.7064, 0.5199, 0.8069], ["O", 0.3405, 0.2281, 0.7864], ["O", 0.4803, 0.9817, 0.8716], ["O", 0.0415, 0.8646, 0.6291], ["Al", 0.0331, 0.2551, 0.6501], ["O", 0.3642, 0.2136, 0.8742], ["Y", 0.7613, 0.9809, 0.7658], ["O", 0.8496, 0.8711, 0.468], ["O", 0.3093, 0.03, 0.9486], ["O", 0.8468, 0.864, 0.724], ["Y", 0.2676, 0.2074, 0.9306], ["O", 0.8625, 0.1244, 0.8027], ["O", 0.6204, 0.8609, 0.7431], ["Y", 0.746, 0.2442, 0.6897], ["O", 0.8849, 0.4461, 0.5888], ["O", 0.3923, 0.9728, 0.7854], ["O", 0.352, 0.8719, 0.5609], ["Y", 0.9538, 0.9666, 0.6834], ["O", 0.6417, 0.0861, 0.6691], ["O", 0.595, 0.6605, 0.5612], ["O", 0.6023, 0.2082, 0.5719], ["O", 0.8998, 0.8665, 0.5564], ["O", 0.8899, 0.8624, 0.9774], ["Y", 0.414, 0.6981, 0.6783], ["O", 0.9478, 0.6714, 0.8303], ["Y", 0.0191, 0.5273, 0.9298], ["Y", 0.5021, 0.4146, 0.7094], ["Y", 0.1325, 0.7319, 0.674], ["O", 0.2912, 0.7509, 0.7249], ["O", 0.1119, 0.1392, 0.9728], ["O", 0.1623, 0.3244, 0.8971], ["O", 0.3202, 0.0066, 0.6975], ["O", 0.8545, 0.3969, 0.7132], ["Y", 0.2968, 0.44, 0.6321], ["Y", 0.1154, 0.7591, 0.8527], ["Y", 0.4871, 0.7812, 0.5294], ["O", 0.1486, 0.8682, 0.9062], ["O", 0.4795, 0.7035, 0.8133], ["Y", 0.9496, 0.7497, 0.7621], ["O", 0.2234, 0.48, 0.7869], ["Y", 0.524, 0.3369, 0.533], ["O", 0.981, 0.6342, 0.6572], ["Y", 0.8703, 0.4881, 0.6549], ["O", 0.7998, 0.6593, 0.5078], ["Y", 0.7112, 0.2542, 0.7998], ["O", 0.1334, 0.5676, 0.8701], ["Y", 0.3083, 0.9618, 0.6256], ["O", 0.248, 0.7816, 0.8068], ["O", 0.0718, 0.693, 0.9634], ["O", 0.8404, 0.5939, 0.937], ["Y", 0.253, 0.7612, 0.946], ["Y", 0.3407, 0.6344, 0.7762], ["Y", 0.3985, 0.8401, 0.8408], ["O", 0.7689, 0.6193, 0.7379], ["Y", 0.2407, 0.9822, 0.5125], ["O", 0.6232, 0.3566, 0.6518], ["O", 0.0863, 0.2934, 0.7018], ["O", 0.4313, 0.4493, 0.5714], ["O", 0.6349, 0.6801, 0.9733], ["Y", 0.9003, 0.7416, 0.6091], ["O", 0.4227, 0.943, 0.4891], ["Y", 0.9714, 0.2425, 0.7538], ["Y", 0.1556, 0.4664, 0.7216], ["Y", 0.2138, 0.7274, 0.5702], ["O", 0.8035, 0.8691, 0.6453], ["O", 0.9862, 0.0233, 0.5012], ["O", 0.0356, 0.5845, 0.7542], ["O", 0.3345, 0.6496, 0.5182], ["O", 0.6694, 0.448, 0.5437], ["Y", 0.9961, 0.2772, 0.8854], ["O", 0.2458, 0.5612, 0.9434], ["O", 0.7258, 0.7064, 0.8699], ["O", 0.9262, 0.4493, 0.8749], ["O", 0.3171, 0.3774, 0.7036], ["O", 0.0136, 0.0928, 0.885], ["O", 0.0438, 0.1059, 0.6444], ["O", 0.5909, 0.2589, 0.8476], ["Y", 0.5999, 0.5223, 0.6091], ["Y", 0.2107, 0.2284, 0.5696], ["Y", 0.8145, 0.2662, 0.5758], ["O", 0.9745, 0.4055, 0.4975], ["Y", 0.9989, 0.2156, 0.495], ["O", 0.0867, 0.6114, 0.4788], ["O", 0.8141, 0.0712, 0.584], ["O", 0.4239, 0.8269, 0.9651], ["Y", 0.2236, 0.9135, 0.7543], ["O", 0.6445, 0.4462, 0.92], ["O", 0.2801, 0.7788, 0.6337], ["Y", 0.0466, 0.4702, 0.5598], ["O", 0.369, 0.4569, 0.8711], ["O", 0.809, 0.1969, 0.5089], ["Y", 0.4942, 0.9986, 0.936], ["O", 0.87, 0.3783, 0.7898], ["O", 0.7911, 0.8247, 0.8027], ["O", 0.1169, 0.349, 0.6174], ["O", 0.0703, 0.8527, 0.7189], ["O", 0.617, 0.0831, 0.48], ["Al", 0.2772, 0.5602, 0.8897], ["O", 0.3888, 0.199, 0.5238], ["O", 0.615, 0.1027, 0.7751], ["O", 0.4647, 0.2005, 0.7044], ["O", 0.6735, 0.9403, 0.9488], ["O", 0.0077, 0.2163, 0.5603], ["O", 0.5928, 0.6182, 0.478], ["Y", 0.6448, 0.6913, 0.7872], ["O", 0.229, 0.5459, 0.5789], ["Y", 0.0069, 0.9563, 0.9275], ["O", 0.4846, 0.593, 0.7346], ["O", 0.3083, 0.7092, 0.8852], ["O", 0.6232, 0.9183, 0.5497], ["O", 0.1551, 0.8195, 0.5114], ["Y", 0.5031, 0.062, 0.5434], ["O", 0.2197, 0.3838, 0.5263], ["Y", 0.9686, 0.7519, 0.5095], ["O", 0.9743, 0.3465, 0.9527], ["O", 0.861, 0.1167, 0.7198], ["O", 0.4606, 0.5314, 0.6524], ["Y", 0.7856, 0.9927, 0.5231], ["Y", 0.0284, 0.0575, 0.8187], ["Al", 0.7759, 0.468, 0.757], ["O", 0.1773, 0.1559, 0.4965], ["O", 0.1963, 0.0383, 0.5751], ["O", 0.0286, 0.6631, 0.5645], ["Y", 0.7139, 0.7592, 0.6914], ["O", 0.8825, 0.2788, 0.6435], ["O", 0.9031, 0.8469, 0.8894], ["Y", 0.7554, 0.5224, 0.8727], ["Y", 0.5056, 0.0115, 0.7237], ["Al", 0.8465, 0.7722, 0.8479], ["O", 0.7398, 0.6176, 0.6403], ["Y", 0.655, 0.9563, 0.6211], ["Y", 0.0211, 0.494, 0.8149], ["O", 0.3363, 0.2536, 0.6186], ["O", 0.6606, 0.3582, 0.7452], ["Y", 0.507, 0.2026, 0.6373], ["O", 0.1209, 0.0947, 0.7607], ["Y", 0.5042, 0.3366, 0.898], ["Y", 0.2572, 0.3337, 0.8326], ["O", 0.3625, 0.3373, 0.9705], ["O", 0.2241, 0.57, 0.6748], ["Y", 0.0008, 0.0196, 0.5845]]}, "definitions": "The barrier for holes is the channel's valence edge less the insulator's, and that for electrons is the insulator's conduction edge less the channel's. By our own rule, the glass's valence edge passes over one filled level for every 20 anions, which in oxides usually puts it 0.2 to 0.7 eV under the highest, and with nitrogen can put it further. Its conduction edge passes over up to as many empty levels that are spread over fewer than ten atoms.", "run_times": ["r²SCAN and HSE06 on the channel's crystal in our DFT code (8 atoms): 279 s on 16 vCPUs (AMD EPYC).", "melt, quench and vibrations of the glass with PET-MAD, 6 runs (100 atoms): 1,407 to 1,757 s each on 4 vCPUs (AMD EPYC).", "r²SCAN relaxation of the glass in our DFT code, 6 runs (100 atoms): 154 to 314 s each on 16 vCPUs (AMD EPYC).", "levels of the glass in our DFT code, once with HSE06 and twice with dielectric-dependent PBE0, 6 runs (100 atoms): 286 to 358 s each on 16 vCPUs (AMD EPYC, Intel Xeon).", "melt and quench of the insulator on the channel with PET-MAD, 10 runs (240 atoms): 413 to 1,044 s each on 16 vCPUs (Intel Xeon).", "r²SCAN relaxation of the stack in our DFT code, 10 runs (240 atoms): 258 to 469 s each on 16 vCPUs (AMD EPYC, Intel Xeon)."]}